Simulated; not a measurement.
{"formula": "AgInSeS", "space_group": "Cc", "property": "point defect", "of": {"defect": "Sr on Ag's site"}, "method": {"name": "HSE06 supercell at one k-point, with the atoms held where r²SCAN+rVV10 left them after a search in PBEsol, and corrected for its size", "program": "VASP 6.6.1, with our DFT code for the band gap and the permittivities, and pydefect 0.10.1 for the correction", "known_error": "Twenty donors' levels were 0.13 eV from measured ones on average, but the eight deeper than 0.1 eV were 0.3 off and the worst 1.2."}, "notes": ["Charges from +1 to −1 were calculated, in a supercell of 48 atoms whose images lie 11.1 Å apart. There, at one mean-value k-point, away from Γ, VASP relaxed eight defect structures with PBEsol, and then, with r²SCAN+rVV10, the best at each charge that the defect held. A relaxation stops, often at its first step in the second functional, once it is predicted to gain under 4 meV more in the first or 8 meV in the second, and that gain is counted. One that runs out of steps may have up to 50 meV left. The size correction (after Kumagai and Oba) uses a static permittivity of 10.2 to 11.0 by axis.", "Only the nearest neighbours are listed, so longer bonds may be left out.", "A shallow level's depth isn't the hybrid's own, since the model takes its mass and permittivity from the study in r²SCAN.", "The remaining notes are on the crystal's structure and ground state.", "r²SCAN+rVV10 puts Cu's and Ag's filled d levels too high, so such a compound's gap is typically 0.6 to 1.1 eV too narrow, and can close."], "caution": "Some of these results are doubtful; see the notes after them.", "structure": {"cell": {"a": 8.453, "b": 8.481, "c": 7.111, "beta": 126.01}, "sites": [["Ag", "4a", 0, 0.1519, 0], ["In", "4a", 0.0113, 0.3753, 0.504], ["Se", "4a", 0.1328, 0.1187, 0.746], ["S", "4a", 0.1329, 0.3884, 0.2602]], "relaxed_in": "r²SCAN+rVV10", "starting_structure": "a calculated one from the Open Quantum Materials Database"}, "values": {"host_band_gap_eV": 1.22, "stable_charges": [1, 0], "transition_levels": [{"charges": "+1/0", "above_valence_band_eV": 1.21, "below_conduction_band_eV": 0.01, "kind": "shallow donor"}]}, "ground_state": {"method": "r²SCAN+rVV10", "program": "our DFT code", "energy_above_hull_meV_per_atom": 5, "magnetic_order": "none"}, "notes_on_the_results": {"notes": ["VASP then ran HSE06 on two of the defect's structures and on the perfect cell, with the atoms held. Those are the states that were stable in r²SCAN or might become so, and the hybrid hasn't tested any other charge. The valence-band top is the perfect cell's highest level, moved by r²SCAN's step from its k-point to the true top, and the gap of 1.2 eV is HSE06's by our DFT code.", "As the Fermi level rises through the gap, the defect's charge goes from +1 to 0. (+1/0) is shallow: no deeper state of its electron was found, and a hydrogen-like model with a calculated band mass of 0.12 free-electron masses binds it by roughly 0.015 eV. No negative state was found to be stable in the gap.", "Counting from the valence-band top, the study from r²SCAN+rVV10's energies, in the same gap, has (+1/0) shallow, about 0.015 eV from the conduction-band bottom by a hydrogen-like model.", "At a charge of +1, it has 2 S at 2.80 Å and 2 Se at 2.92 Å, where Ag had 2 S at 2.50 to 2.54 Å and 2 Se at 2.64 to 2.70 Å.", "In HSE06 some of the charge is in a band at a charge of 0, so that state is left out.", "At a charge of −1 the extra electrons spread widely from each of the search's usual starting structures that settled in PBEsol, whose conduction band lies too low. So four distorted starting structures were relaxed again at a k-point where that band lies 0.54 eV higher. The lowest structure that kept those electrons localised gave no such state back at the usual k-point, with its atoms held. A DX centre isn't ruled out.", "These further numbers aren't settled. A state at a charge of 0 isn't counted, since some of the charge is in a band. If it is counted, then by HSE06's own states, at +1 and 0, (+1/0) lies 0.76 eV inside the conduction band. The energy of so spread an electron depends on the cell. At its one k-point, the perfect crystal's lowest empty level lies 1.02 eV above the conduction-band bottom, and the electron gains up to 0.11 eV by exchange with itself."]}, "run_times": {"this_property": ["Our DFT code, r²SCAN single point, 2 runs (8 atoms): 11 s (48 k-points) and 23 s (200 k-points) on 4 vCPUs (AMD EPYC).", "Our DFT code, r²SCAN single point with band energies (8 atoms, 120 k-points, bands at 172 k-points): 20 s on 16 vCPUs (AMD EPYC).", "Our DFT code, r²SCAN single point with band energies, 2 runs (8 atoms): 12 s (100 k-points, bands at 4 k-points) and 19 s (120 k-points, bands at 5 k-points) on 4 vCPUs (AMD EPYC).", "Our DFT code, HSE06 single point with band energies (8 atoms, 75 k-points, bands at 1 k-point): 78 s on 16 vCPUs (AMD EPYC).", "Our DFT code, r²SCAN DFPT Γ-point phonons, permittivity and Born charges with their ground state (8 atoms, 200 k-points, further k-points of its own for the field's response): 2.6 min on 16 vCPUs (AMD EPYC).", "pydefect, finite-size charge corrections, 9 runs: 2 to 4 s each on 4 vCPUs, summing to 23 s.", "Its runs, timed or not, include those on the perfect crystal, and the semilocal search for the defect's structures."]}}